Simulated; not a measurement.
{"formula": "K2TiSb2Se6", "space_group": "C2/m", "property": "relaxed structure and formation energy", "method": {"name": "r²SCAN+rVV10", "program": "dft"}, "notes": ["A learned potential took the relaxation's first steps, and DFT finished it. No distortion of lower symmetry was looked for, except any that an order of spins or orbitals brings, so the crystal may be unstable against one.", "The values with spin–orbit coupling rest on a further run, with no atom moved. All the others leave it out.", "The hull is built from a list of measured and predicted phases of these elements, in the same method. Most of those were relaxed by a learned potential and then loosely by DFT, which in a few left the potential's cell as it was.", "In our tests the cohesive energies of 22 transition metals missed by 0.4 eV per atom on average, and a compound carries its elements' errors in proportion.", "A label such as Se1 counts that element's sites, in the structure's order.", "Our list of phases has no other structure of this formula, so none was compared.", "Without spin–orbit coupling, a narrow gap in r²SCAN+rVV10 of a compound of Sb, Te, Hg or Tl can be too wide as well as too narrow."], "caution": "Some of these results are doubtful; see the notes after them.", "structure": {"cell": {"a": 6.958, "b": 11.932, "c": 8.023, "beta": 108.03}, "sites": [["K", "4g", 0, 0.1742, 0], ["Ti", "2c", 0, 0, 0.5], ["Sb", "4h", 0, 0.3311, 0.5], ["Se", "4i", 0.2349, 0, 0.3053], ["Se", "8j", 0.2256, 0.1526, 0.6979]], "relaxed_in": "r²SCAN+rVV10", "before_relaxation": {"source": "a calculated one from the Alexandria database", "space_group": "C2/m", "cell": {"a": 7.05, "b": 12.048, "c": 8.201, "beta": 107.91}, "sites": [["K", "4g", 0, 0.1735, 0], ["Ti", "2c", 0, 0, 0.5], ["Sb", "4h", 0, 0.3308, 0.5], ["Se", "4i", 0.2334, 0, 0.3092], ["Se", "8j", 0.2238, 0.1529, 0.694]]}}, "values": {"formation_energy_eV_per_atom": -0.933, "energy_above_hull_meV_per_atom": 15, "cohesive_energy_eV_per_atom": 3.53, "band_gap_eV": 0.59, "gap_is_direct": false, "least_direct_gap_eV": 0.64, "density_g_per_cm3": 4.42, "volume_Å3_per_atom": 28.79, "magnetic_order": "none", "formation_energy_with_spin_orbit_eV_per_atom": -0.927, "band_gap_with_spin_orbit_eV": 0.58, "least_direct_gap_with_spin_orbit_eV": 0.62, "dimensions_of_bonding": 3, "is_polar": false, "nearest_neighbours_Å": {"Ti–Se": 2.59, "Sb–Se": 2.82, "K–Se": 3.24}, "neighbours": {"K": "6 Se (2 at 3.24, 2 at 3.28 and 2 at 3.31 Å)", "Ti": "6 Se (2 at 2.59 and 4 at 2.60 Å) [TiSe₆ octahedron]", "Sb": "6 Se (2 at 2.82, 2 at 2.84 and 2 at 2.85 Å) [SbSe₆ octahedron, angles 80 to 95°]", "Se1": "1 Ti at 2.59 Å, 2 Sb at 2.85 Å and 2 K at 3.24 Å", "Se2": "1 Ti at 2.60 Å, 2 Sb at 2.82 and 2.84 Å and 2 K at 3.28 and 3.31 Å"}, "shortest_distances_of_other_pairs_Å": {"K–K": 3.92, "Ti–Sb": 3.95, "Sb–Sb": 3.98}, "lowest_mixture_of_other_formulas": [{"formula": "KSbSe2", "space_group": "P-1", "share_of_atoms": 0.727, "formation_energy_eV_per_atom": -0.814, "structure_is_from": "the Materials Project"}, {"formula": "TiSe2", "space_group": "P-3m1", "share_of_atoms": 0.273, "formation_energy_eV_per_atom": -1.304, "structure_is_from": "the Materials Project"}], "energy_above_that_mixture_meV_per_atom": 15}, "notes_on_the_results": {"notes": ["With a gap as narrow as this crystal's, r²SCAN+rVV10 can put the wrong valley lowest, as it does in Ge.", "Through its 6 Se, Ti shares edges with 6 Sb. Through its 6 Se, Sb shares edges with 3 Ti and 3 Sb. That count leaves out K.", "The formation energy is relative to bcc K, ω-Ti (lower in r²SCAN+rVV10 than its usual form), rhombohedral Sb and trigonal Se.", "No moments survive from a start with parallel spins.", "The band gap is indirect, from the zone-boundary point k = (0.5, 0.5, 0) to the zone-boundary point k = (0, 1, 0.5). The least direct gap lies at the zone-boundary point k = (0.5, 0.5, 0). Here k is in the reciprocal axes of the conventional cell."], "on_the_method": {"known_error": "On compounds with a large volume per atom in our tests, it missed measured formation enthalpies by 0.06 eV per atom and volumes by 1.7% on average. Its competing phases and elements may have used any of our builds. Put on one zero, their energies agreed within 0.13 meV per atom in nine of ten, but about one magnetic run in fifty ended in another state."}}, "run_times": {"relaxation_and_ground_state": ["The learned potential PET-MAD, first guess at the structure, which DFT may not use (11 atoms): 10 s on 4 vCPUs (Intel Xeon).", "r²SCAN+rVV10 single point, 2 runs (11 atoms): 6 s (45 k-points) and 13 s (30 k-points, spin-polarised) on 4 vCPUs (AMD EPYC).", "r²SCAN+rVV10 single point, 2 runs (11 atoms): 17 s (192 k-points) and 18 s (135 k-points) on 16 vCPUs (Intel Xeon).", "r²SCAN+rVV10 relaxation (11 atoms, 63 k-points, 6 steps): 27 s on 16 vCPUs (Intel Xeon).", "r²SCAN+rVV10 single point with band energies, 2 runs (11 atoms, 84 k-points): 11 s (bands at 45 k-points) and 16 s (bands at 137 k-points) on 16 vCPUs (Intel Xeon).", "r²SCAN+rVV10+SOC single point with band energies (11 atoms, 45 k-points, bands at 9 k-points): 20 s on 16 vCPUs (Intel Xeon).", "Together these used 31 vCPU-minutes."]}}